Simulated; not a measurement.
{"material": "ScPd2Sn", "space_group": "Fm-3m (225)", "method": "Plane-wave PAW DFT in our DFT code, on a perfect, fully ordered crystal, which may really be disordered, or stable only at another pressure or temperature. The main method, r²SCAN, relaxed it at 0 K within its space group, and searched its primitive cell for a lower electronic or magnetic state. Its Fermi surface is in r²SCAN, PBEsol, LAK (the meta-GGA of Lebeda, Aschebrock and Kümmel), HSE06 and r²SCAN with spin–orbit coupling, all from that structure and any moments, with no further search. Spin–orbit coupling is left out unless it's named. The interpolated bands were cut into sheets at a row of energies, for a thermal mean at 295 K, and Chambers's formula was summed over the electrons' semiclassical orbits on them, without magnetic breakdown. Except in any section on phonons, the scattering isn't calculated. Every state is assumed to have either the same mean free path λ or the same relaxation time, whose size then cancels from the weak-field Hall coefficient.", "definitions": "The Hall tensor R is that of E = (R B) × J, and is negative for electrons. Its mean is a third of its trace. The Hall density is 1/|eR|, from that mean, and counts the carriers only for a single round pocket. ρλ is the resistivity times an equal path, and its mean is that of the mean conductivity. The Hall mobility is the size of the mean R over the mean resistivity, so in an anisotropic metal it mixes directions. It's left out where the anisotropy is extreme, or puts it above the mobility for every choice of axes. The ballistic conductance is per area of the named plane. x lies along a, y in the plane of a and b, and z at right angles to both.", "tests": "Our tests, as shares of a Hall tensor's largest component (or of 0.5e-10 m³/C, if that is more), for assumed scattering: in the main method, finer meshes and sheets moved about 4,000 metals' tensors at 0 K by a median 0.3%, about one in 100 by over 10%, and the worst by 56%. Our own sum over the triangles stands in for the orbits where the usual sheets failed, where ρλ differs over tenfold between directions, or where the tensors at 0 and 295 K lie very far apart. In PBEsol, VASP with BoltzTraP2 repeated 131 cells of up to 8 atoms within a median 2.5% for equal paths and 5% for equal times, though a tenth were over about 20% off, and the worst 73%. The finer settings moved the mean transverse magnetoresistance at 100 T nm by a median 0.3% of itself and up to 20%, where it's over 0.001%. HSE06's k-mesh is twice as coarse as the others', and neither it nor the phonons' meshes were tested.", "lab_check": "Our Hall coefficients missed their lab check, which was fixed beforehand for equal paths. In 15 nonmagnetic compounds at room temperature, two of them silicides and none an aluminide, the main method's differed from the measured ones by a median 59%, with one sign wrong, and 5 of 14 elements' signs were wrong too. For equal times the compounds' differed by 57%, with no sign wrong. With the phonons' own scattering they differed by 39%, with no sign wrong, in the 14 that gave a value. Most of the measurements are of films or were read off figures, and three doubtful ones were left out. Other studies of three of our worst misses, which we looked for only afterwards, differ from those used by up to tenfold and lie nearer to ours, so these figures may overstate our errors up to twofold.", "series": ["Crystals in Fm-3m with 2 Pd, 1 Sn and 1 X in the primitive cell: Hall coefficients", "Crystals in Fm-3m with 1 Sc, 1 Sn and 2 X in the primitive cell: Hall coefficients", "Crystals in Fm-3m with 2 Pd, 1 Sc and 1 X in the primitive cell: Hall coefficients"], "with_the_phonons'_scattering": {"method": "The linearised Boltzmann equation was solved at 295 K, at each functional's own 0 K lattice and without spin–orbit coupling, with harmonic phonons and their couplings from density-functional perturbation theory. It leaves out thermal expansion, anharmonicity, defects and all other scattering. The mean free path is ρλ over the resistivity, averaged over three axes.", "by_method": {"r²SCAN": {"Hall_coefficient_1e-10_m3_C": 8.73, "resistivity_uohm_cm": 47.0, "mean_free_path_nm": 2.97, "Hall_mobility_cm2_V_s": 19.0, "cell_lengths_A": [6.539, 6.539, 6.539]}, "PBEsol": {"Hall_coefficient_1e-10_m3_C": 11.1, "resistivity_uohm_cm": 52.1, "mean_free_path_nm": 2.7, "Hall_mobility_cm2_V_s": 21.0, "cell_lengths_A": [6.493, 6.493, 6.493]}, "RPBE": {"Hall_coefficient_1e-10_m3_C": 7.33, "resistivity_uohm_cm": 45.8, "mean_free_path_nm": 3.08, "Hall_mobility_cm2_V_s": 16.0, "cell_lengths_A": [6.65, 6.65, 6.65]}}, "the_resistivity's_lab_check": "This method missed its lab check. At room temperature the main method differed from the measured phonon-limited resistivities of 10 compounds by a factor of 1.6 on average (7 too low). Studies of one compound can differ by 70%. It differed from 16 less certain values, most of which include defects' resistance, by a factor of 1.9 on average (15 too low)."}, "Hall_coefficient_at_295_K_for_assumed_scattering_1e-10_m3_C": {"r²SCAN": {"equal_mean_free_paths": 3.83, "equal_relaxation_times": 3.63}, "PBEsol": {"equal_mean_free_paths": 3.92, "equal_relaxation_times": 3.83}, "LAK": {"equal_mean_free_paths": 3.78, "equal_relaxation_times": 3.53}, "HSE06": {"equal_mean_free_paths": 3.57, "equal_relaxation_times": 3.11}, "r²SCAN with spin–orbit coupling": {"equal_mean_free_paths": 3.77, "equal_relaxation_times": 3.52}}, "its_mean_for_equal_paths": {"sign": "All 5 methods with a value have it positive, though they share that assumption.", "range_across_methods_1e-10_m3_C": 0.35, "as_percent_of_their_mean_size": 9.3}, "from_that_mean": {"r²SCAN": {"sign": "as of holes", "Hall_density_1e22_per_cm3": 1.63, "Hall_density_per_atom": 0.285, "Hall_mobility_for_each_nm_of_path_cm2_V_s": 2.74}, "PBEsol": {"sign": "as of holes", "Hall_density_1e22_per_cm3": 1.59, "Hall_density_per_atom": 0.278, "Hall_mobility_for_each_nm_of_path_cm2_V_s": 2.79}, "LAK": {"sign": "as of holes", "Hall_density_1e22_per_cm3": 1.65, "Hall_density_per_atom": 0.289, "Hall_mobility_for_each_nm_of_path_cm2_V_s": 2.72}, "HSE06": {"sign": "as of holes", "Hall_density_1e22_per_cm3": 1.75, "Hall_density_per_atom": 0.306, "Hall_mobility_for_each_nm_of_path_cm2_V_s": 2.61}, "r²SCAN with spin–orbit coupling": {"sign": "as of holes", "Hall_density_1e22_per_cm3": 1.65, "Hall_density_per_atom": 0.289, "Hall_mobility_for_each_nm_of_path_cm2_V_s": 2.68}}, "by_band_in_r²SCAN_for_equal_paths": {"about": "The bands near the Fermi level, upwards in energy, but for those with next to no part. Two that a screw axis sticks together on a face of the zone count as one.", "bands": [{"percent_of_the_conductivity": 1.1, "part_of_the_mean_Hall_coefficient_1e-10_m3_C": 0.256}, {"percent_of_the_conductivity": 32.4, "part_of_the_mean_Hall_coefficient_1e-10_m3_C": 3.43}, {"percent_of_the_conductivity": 66.5, "part_of_the_mean_Hall_coefficient_1e-10_m3_C": 0.148}, {"percent_of_the_conductivity": 0.0, "part_of_the_mean_Hall_coefficient_1e-10_m3_C": -0.005}]}, "magnetoresistance": {"about": "The rise of the resistivity in a field, in % and to no finer than 0.001, for equal paths. It depends only on the field times the path. A mean is over fields and currents along x, y and z. These values have no lab check.", "transverse_mean": {"r²SCAN": {"100 T nm": 1.1, "1000 T nm": 33.0}, "PBEsol": {"100 T nm": 1.2, "1000 T nm": 35.0}, "LAK": {"100 T nm": 0.97, "1000 T nm": 30.0}, "HSE06": {"100 T nm": 0.98, "1000 T nm": 31.0}, "r²SCAN with spin–orbit coupling": {"100 T nm": 0.97, "1000 T nm": 33.0}}, "longitudinal_mean": {"r²SCAN": {"100 T nm": 0.78, "1000 T nm": 21.0}, "PBEsol": {"100 T nm": 0.86, "1000 T nm": 22.0}, "LAK": {"100 T nm": 0.66, "1000 T nm": 20.0}, "HSE06": {"100 T nm": 0.67, "1000 T nm": 20.0}, "r²SCAN with spin–orbit coupling": {"100 T nm": 0.78, "1000 T nm": 22.0}}}, "Fermi_surface": {"r²SCAN": {"rho_lambda_1e-16_ohm_m2": 13.9, "mean_speed_1e5_m_s": 5.84, "ballistic_conductance_1e15_S_m2": {"(001)": 0.503, "(110)": 0.544, "(111)": 0.56}}, "PBEsol": {"rho_lambda_1e-16_ohm_m2": 14.1, "mean_speed_1e5_m_s": 5.49, "ballistic_conductance_1e15_S_m2": {"(001)": 0.499, "(110)": 0.539, "(111)": 0.555}}, "LAK": {"rho_lambda_1e-16_ohm_m2": 13.9, "mean_speed_1e5_m_s": 5.76, "ballistic_conductance_1e15_S_m2": {"(001)": 0.501, "(110)": 0.544, "(111)": 0.565}}, "HSE06": {"rho_lambda_1e-16_ohm_m2": 13.7, "mean_speed_1e5_m_s": 7.11, "ballistic_conductance_1e15_S_m2": {"(001)": 0.513, "(110)": 0.554, "(111)": 0.572}}, "r²SCAN with spin–orbit coupling": {"rho_lambda_1e-16_ohm_m2": 14.1, "mean_speed_1e5_m_s": 5.78, "ballistic_conductance_1e15_S_m2": {"(001)": 0.495, "(110)": 0.538, "(111)": 0.555}}}, "at_0_K": {"Hall_coefficient_1e-10_m3_C": {"r²SCAN": {"equal_mean_free_paths": 3.8, "equal_relaxation_times": 3.64}}, "largest_change_of_a_component_with_finer_meshes_and_sheets_in_r²SCAN": {"equal_mean_free_paths": {"1e-10_m3_C": 0.005, "percent_of_the_largest_component": 0.1}, "equal_relaxation_times": {"1e-10_m3_C": 0.006, "percent_of_the_largest_component": 0.2}}}, "copper_calculated_likewise": {"Hall_coefficient_at_295_K_1e-10_m3_C": {"with_the_phonons'_scattering": {"r²SCAN": -0.399, "PBEsol": -0.389, "RPBE": -0.477}, "equal_mean_free_paths": {"r²SCAN": -0.357, "PBEsol": -0.358, "LAK": -0.35, "HSE06": -0.375}, "equal_relaxation_times": {"r²SCAN": -0.452, "PBEsol": -0.453, "LAK": -0.444, "HSE06": -0.472}}, "transverse_magnetoresistance_at_100_T_nm_percent": {"r²SCAN": 0.027, "PBEsol": 0.027, "LAK": 0.027, "HSE06": 0.028}}, "structure_in_r²SCAN": {"conventional_cell": {"lengths_A": [6.5395, 6.5395, 6.5395], "angles_deg": [90.0, 90.0, 90.0]}, "primitive_vectors_A": [[0.0, 3.2697, 3.2697], [3.2697, 0.0, 3.2697], [3.2697, 3.2697, 0.0]], "fractional_sites": [["Sc", 0.0, 0.0, 0.0], ["Pd", 0.25, 0.25, 0.25], ["Pd", 0.75, 0.75, 0.75], ["Sn", 0.5, 0.5, 0.5]]}, "run_times": ["r²SCAN relaxation of the crystal, with a search for lower electronic states, in our DFT code (4 atoms): 46 s on 32 vCPUs (Intel Xeon).", "r²SCAN Fermi sheets at 295 K, with their orbits in a magnetic field, in our DFT code (4 atoms): 360 s on 16 vCPUs (AMD EPYC 9755).", "r²SCAN Fermi sheets at 0 K, with their orbits in a magnetic field, in our DFT code, 2 runs (4 atoms): 23 to 30 s each on 16 vCPUs (AMD EPYC).", "PBEsol Fermi sheets at 295 K, with their orbits in a magnetic field, in our DFT code (4 atoms): 90 s on 16 vCPUs (Intel Xeon).", "LAK Fermi sheets at 295 K, with their orbits in a magnetic field, in our DFT code (4 atoms): 66 s on 16 vCPUs (AMD EPYC 9R45).", "HSE06 Fermi sheets at 295 K, with their orbits in a magnetic field, in our DFT code (4 atoms): 149 s on 16 vCPUs (Intel Xeon).", "r²SCAN with spin–orbit coupling Fermi sheets at 295 K, with their orbits in a magnetic field, in our DFT code (4 atoms): 273 s on 16 vCPUs (AMD EPYC 9755).", "r²SCAN phonons and their Hall coefficient, in our DFT code (4 atoms): 570 s on 32 vCPUs (AMD EPYC 9755).", "PBEsol relaxation of the crystal, with a search for lower electronic states, in our DFT code (4 atoms): 26 s on 32 vCPUs (AMD EPYC 9755).", "PBEsol phonons and their Hall coefficient, in our DFT code (4 atoms): 845 s on 32 vCPUs (AMD EPYC 9755).", "RPBE relaxation of the crystal, with a search for lower electronic states, in our DFT code (4 atoms): 29 s on 32 vCPUs (AMD EPYC 9755).", "RPBE phonons and their Hall coefficient, in our DFT code (4 atoms): 507 s on 32 vCPUs (AMD EPYC 9755)."]}